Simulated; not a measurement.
{"formula": "LaNbRh2Sb2", "space_group": "Pmn2_1", "property": "effective masses", "method": {"name": "r²SCAN without spin–orbit coupling or phonons, as the bare bands' conductivity masses, averaged over each edge's carriers at 300 K", "program": "The DFT code and BoltzTraP2 26.3.1", "known_error": "We have no test on the edges of a gap that may lie between d levels, whose masses depend strongly on the functional."}, "notes": ["A carrier's mass is the harmonic mean over directions.", "The distance to the next band is the least at one k-point, among the states within 0.1 eV of the edge.", "Coordinates of k are in the reciprocal axes of the conventional cell."], "caution": "Some of these results are doubtful; see the notes after them.", "values": {"electron_mass_mₑ": 0.7, "electron_masses_by_direction_mₑ": {"along b": 0.58, "along a": 0.63, "along c": 1.0}, "electron_density_of_states_mass_mₑ": 1.2, "effective_density_of_conduction_states_at_300_K_per_cm3": 3.4e+19, "conduction_bottom_at": "near k = (0, 0, 0.43)", "distance_to_the_next_conduction_band_eV": 0.0, "hole_mass_mₑ": 1.6, "hole_masses_by_direction_mₑ": {"along c": 0.72, "along a": 2.2, "along b": 13}, "hole_density_of_states_mass_mₑ": 3.1, "effective_density_of_valence_states_at_300_K_per_cm3": 1.4e+20, "valence_top_at": "Γ", "distance_to_the_next_valence_band_eV": 0.16}, "structure": {"cell": {"a": 4.495, "b": 9.307, "c": 6.503}, "sites": [["La", "2a", 0, 0.1183, 0], ["Nb", "2a", 0, 0.614, 0.0074], ["Rh", "2a", 0, 0.3961, 0.2682], ["Rh", "2a", 0, 0.828, 0.2224], ["Sb", "2a", 0, 0.1499, 0.4961], ["Sb", "2a", 0, 0.6174, 0.5198]], "relaxed_in": "r²SCAN", "starting_structure": "a calculated one from the Open Quantum Materials Database"}, "ground_state": {"method": "r²SCAN", "program": "dft", "energy_above_hull_meV_per_atom": 31, "magnetic_order": "none"}, "notes_on_the_results": {"notes": ["HSE06 puts the valence top at zone-boundary point k = (0, 0.5, 0), so the holes' masses may differ from these.", "The remaining notes are on the crystal's structure and ground state.", "Without spin–orbit coupling, a narrow gap in r²SCAN of a compound of Sb, Te, Hg or Tl can be too wide as well as too narrow."]}, "run_times": {"this_property": ["r²SCAN single point with band energies, 2 runs (12 atoms, 96 k-points): 25 s (bands at 2 k-points) and 46 s (bands at 48 k-points) on 4 vCPUs (AMD EPYC).", "r²SCAN single point with band energies, 5 runs (12 atoms, 96 k-points): from 20 s (bands at 91 k-points) to 46 s (bands at 320 k-points) on 16 vCPUs (AMD EPYC), summing to 2.7 min.", "BoltzTraP2, band interpolation and Boltzmann transport (12 atoms, 8 bands, 578 irreducible k-points): 20 s on 4 vCPUs (AMD EPYC).", "Together these used 49 vCPU-minutes."]}}